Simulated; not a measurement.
{"formula": "AgBO2", "space_group": "C2/c", "property": "infrared spectrum", "method": {"name": "r²SCAN+rVV10, from the harmonic vibrations at Γ and the Born charges, with the response to a field in r²SCAN", "program": "dft", "known_error": "In our tests of r²SCAN on 200 measured infrared and Raman lines of 41 crystals, half of the frequencies were within 1.6% and nine in ten within 7%, soft ones worst, but no intensity was compared with a measurement."}, "notes": ["By symmetry, the optical modes are 5Ag + 7Bg, seen in Raman spectra alone; and 4Au + 5Bu, seen in infrared spectra alone.", "Only a few kinds of bond are examined in naming a mode's motion, so it may also stretch others.", "The lines are at their harmonic, transverse frequencies. Stability away from Γ wasn't calculated. Intensities are areas, averaged over directions and for a mole of the formula as it's written. A relative one has the largest as 100, and is null where symmetry forbids the line. Brackets give the direction of the field that is absorbed. Only the main shares of the kinetic energy are given.", "The remaining notes are on the crystal's structure and ground state.", "r²SCAN+rVV10 puts Cu's and Ag's filled d levels too high, so such a compound's gap is typically 0.8 to 1.5 eV too narrow, and can close."], "caution": "The crystal's structure or ground state is in some doubt; see the notes after the results.", "values": {"infrared_active_lines": 9, "strongest_line_cm-1": 842, "its_intensity_km_per_mol": 1344, "total_intensity_km_per_mol": 2626, "highest_polar_longitudinal_frequency_cm-1": 1157, "lines": [{"frequency_cm-1": 89, "symmetry": "Bu (⊥ b)", "relative_intensity": 1, "raman_active": false, "kinetic_energy": "O 52%, Ag 28%, B 19%"}, {"frequency_cm-1": 93, "symmetry": "Bg", "relative_intensity": null, "raman_active": true, "kinetic_energy": "Ag 76%, O 24%"}, {"frequency_cm-1": 101, "symmetry": "Bg", "relative_intensity": null, "raman_active": true, "kinetic_energy": "Ag 82%, O 18%"}, {"frequency_cm-1": 120, "symmetry": "Ag", "relative_intensity": null, "raman_active": true, "kinetic_energy": "Ag 100%"}, {"frequency_cm-1": 129, "symmetry": "Au (∥ b)", "relative_intensity": 5, "raman_active": false, "kinetic_energy": "O 57%, Ag 28%"}, {"frequency_cm-1": 239, "symmetry": "Bg", "relative_intensity": null, "raman_active": true, "kinetic_energy": "O 59%, Ag 41%"}, {"frequency_cm-1": 335, "symmetry": "Bu (⊥ b)", "relative_intensity": 7, "raman_active": false, "kinetic_energy": "O 54%, Ag 28%, B 17%"}, {"frequency_cm-1": 429, "symmetry": "Ag", "relative_intensity": null, "raman_active": true, "kinetic_energy": "O 100%"}, {"frequency_cm-1": 455, "symmetry": "Bu (⊥ b)", "relative_intensity": 0, "raman_active": false, "kinetic_energy": "O 98%"}, {"frequency_cm-1": 502, "symmetry": "Ag", "relative_intensity": null, "raman_active": true, "kinetic_energy": "O 60%, B 40%"}, {"frequency_cm-1": 522, "symmetry": "Au (∥ b)", "relative_intensity": 0, "raman_active": false, "kinetic_energy": "O 99%"}, {"frequency_cm-1": 540, "symmetry": "Bg", "relative_intensity": null, "raman_active": true, "kinetic_energy": "O 61%, B 39%"}, {"frequency_cm-1": 707, "symmetry": "Bg", "relative_intensity": null, "raman_active": true, "kinetic_energy": "B 61%, O 39%", "motion": "stretches B–O"}, {"frequency_cm-1": 738, "symmetry": "Ag", "relative_intensity": null, "raman_active": true, "kinetic_energy": "B 60%, O 40%", "motion": "stretches B–O"}, {"frequency_cm-1": 769, "symmetry": "Au (∥ b)", "relative_intensity": 0, "raman_active": false, "kinetic_energy": "O 100%"}, {"frequency_cm-1": 842, "symmetry": "Bu (⊥ b)", "relative_intensity": 100, "raman_active": false, "kinetic_energy": "B 73%, O 26%", "motion": "stretches B–O"}, {"frequency_cm-1": 865, "symmetry": "Bg", "relative_intensity": null, "raman_active": true, "kinetic_energy": "O 93%"}, {"frequency_cm-1": 917, "symmetry": "Ag", "relative_intensity": null, "raman_active": true, "kinetic_energy": "O 100%"}, {"frequency_cm-1": 1011, "symmetry": "Au (∥ b)", "relative_intensity": 31, "raman_active": false, "kinetic_energy": "B 77%, O 23%", "motion": "stretches B–O"}, {"frequency_cm-1": 1064, "symmetry": "Bu (⊥ b)", "relative_intensity": 51, "raman_active": false, "kinetic_energy": "B 74%, O 26%", "motion": "stretches B–O"}, {"frequency_cm-1": 1240, "symmetry": "Bg", "relative_intensity": null, "raman_active": true, "kinetic_energy": "B 94%", "motion": "stretches B–O"}]}, "structure": {"cell": {"a": 6.25, "b": 8.13, "c": 4.022, "beta": 110.76}, "sites": [["Ag", "4e", 0, 0.1245, 0.25], ["B", "4e", 0, 0.5022, 0.25], ["O", "8f", 0.1294, 0.4054, 0.5698]], "relaxed_in": "r²SCAN+rVV10", "starting_structure": "a calculated one from the Alexandria database"}, "ground_state": {"method": "r²SCAN+rVV10", "program": "dft", "energy_above_hull_meV_per_atom": 87, "magnetic_order": "none"}, "notes_on_the_results": {"notes": ["The Born charges, as means over directions and each element's atoms, are 1.24 for Ag, 2.20 for B and −1.72 for O. A line's dipole needn't follow from the mean Born charges, since their principal values run from 0.78 to 1.71 for Ag, from 1.58 to 3.15 for B and from −2.07 to −1.16 for O.", "The remaining notes are on the crystal's structure and ground state.", "Another structure of this formula, one from the Materials Project in space group Pbcn, lies 85 meV per atom below the crystal."]}, "run_times": {"this_property": ["r²SCAN+rVV10 finite-difference Γ-point phonons with their ground state (8 atoms, 175 k-points): 43 s on 16 vCPUs (Intel Xeon).", "r²SCAN DFPT permittivity and Born charges with their ground state (8 atoms, 175 k-points, further k-points of its own for the field's response): 34 s on 16 vCPUs (Intel Xeon).", "Together these used 21 vCPU-minutes."]}}